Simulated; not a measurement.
{"formula": "La5SbS4", "space_group": "Immm", "property": "relaxed structure and formation energy", "method": {"name": "r²SCAN+rVV10", "program": "dft"}, "notes": ["A learned potential took the relaxation's first steps, and DFT finished it. No distortion of lower symmetry was looked for, except any that an order of spins or orbitals brings, so the crystal may be unstable against one.", "The values with spin–orbit coupling rest on a further run, with no atom moved. All the others leave it out.", "The hull is built from a list of measured and predicted phases of these elements, in the same method. Most of those were relaxed by a learned potential and then loosely by DFT, which in a few left the potential's cell as it was.", "The states at the Fermi level are averaged over about 0.1 eV.", "A label such as La1 counts that element's sites, in the structure's order.", "The formation energy is relative to double hcp La, rhombohedral Sb and orthorhombic S₈.", "Our list of phases has no other structure of this formula, so none was compared."], "structure": {"cell": {"a": 4.242, "b": 6.04, "c": 21.205}, "sites": [["La", "2a", 0, 0, 0], ["La", "4i", 0, 0, 0.1997], ["La", "4i", 0, 0, 0.3901], ["Sb", "2d", 0.5, 0, 0.5], ["S", "4j", 0.5, 0, 0.1013], ["S", "4j", 0.5, 0, 0.2954]], "relaxed_in": "r²SCAN+rVV10", "before_relaxation": {"source": "a calculated one from the Alexandria database", "space_group": "Immm", "cell": {"a": 4.245, "b": 6.058, "c": 21.285}, "sites": [["La", "2a", 0, 0, 0], ["La", "4i", 0, 0, 0.1994], ["La", "4i", 0, 0, 0.3901], ["Sb", "2d", 0.5, 0, 0.5], ["S", "4j", 0.5, 0, 0.1013], ["S", "4j", 0.5, 0, 0.2953]]}}, "values": {"formation_energy_eV_per_atom": -2.227, "energy_above_hull_meV_per_atom": 49, "cohesive_energy_eV_per_atom": 5.85, "band_gap_eV": 0.0, "states_at_fermi_level_per_eV_per_atom": 0.52, "unenhanced_sommerfeld_coefficient_mJ_per_K2_per_mol_of_atoms": 1.22, "density_g_per_cm3": 5.77, "volume_Å3_per_atom": 27.17, "magnetic_order": "none", "formation_energy_with_spin_orbit_eV_per_atom": -2.228, "band_gap_with_spin_orbit_eV": 0.0, "states_at_fermi_level_with_spin_orbit_per_eV_per_atom": 0.52, "dimensions_of_bonding": 3, "is_polar": false, "nearest_neighbours_Å": {"La–S": 2.92, "La–Sb": 3.02}, "neighbours": {"La1": "4 S at 3.02 Å and 2 Sb at 3.02 Å", "La2": "6 S (2 at 2.94, 2 at 2.98 and 2 at 3.02 Å) and 12 La at 4.04 to 4.26 Å [LaS₆ octahedron]", "La3": "4 S (2 at 2.92 and 2 at 3.03 Å), 2 Sb at 3.15 Å and 7 La (1 at 4.04, 4 at 4.15 and 2 at 4.24 Å)", "Sb": "6 La (2 at 3.02 and 4 at 3.15 Å) [octahedron, angles 85 to 95°]", "S1": "6 La (2 at 2.98, 2 at 3.02 and 2 at 3.03 Å)", "S2": "6 La (2 at 2.92, 2 at 2.94 and 2 at 3.02 Å)"}, "lowest_mixture_of_other_formulas": [{"formula": "LaS", "space_group": "Fm-3m", "share_of_atoms": 0.8, "formation_energy_eV_per_atom": -2.466, "structure_is_from": "the Materials Project"}, {"formula": "LaSb", "space_group": "Fm-3m", "share_of_atoms": 0.2, "formation_energy_eV_per_atom": -1.52, "structure_is_from": "the Materials Project"}], "energy_above_that_mixture_meV_per_atom": 49}, "notes_on_the_results": {"notes": ["Through its 4 S, La1 shares edges with 4 La, and corners with 12 La (La–S–La 92 to 179°). Through its 6 S, La2 shares edges with 12 La, and corners with 6 La (La–S–La 176 to 180°). Through its 4 S, La3 shares edges with 5 La, and corners with 10 La (La–S–La 92 to 180°). That count leaves out Sb.", "No lower state came from starting with parallel or opposed spins."], "on_the_method": {"known_error": "On compounds with a large volume per atom in our tests, it missed measured formation enthalpies by 0.06 eV per atom and volumes by 1.7% on average. Its competing phases and elements may have used any of our builds. Put on one zero, their energies agreed within 0.13 meV per atom in nine of ten, but about one magnetic run in fifty ended in another state."}}, "run_times": {"relaxation_and_ground_state": ["The learned potential PET-MAD, first guess at the structure, which DFT may not use (10 atoms): 14 s on 4 vCPUs (AMD EPYC).", "r²SCAN+rVV10 single point, 2 runs (10 atoms): 13 s (36 k-points, spin-polarised) and 24 s (120 k-points, light settings) on 4 vCPUs.", "r²SCAN+rVV10 single point, 9 runs: from 5 s (10 atoms, 120 k-points, spin-polarised, light settings) to 12 s (20 atoms, 60 k-points, spin-polarised, light settings) on 16 vCPUs (AMD EPYC), summing to 78 s.", "r²SCAN+rVV10 relaxation, 2 runs (10 atoms, 4 steps): 13 s (336 k-points) and 14 s (200 k-points) on 16 vCPUs (AMD EPYC).", "r²SCAN+rVV10 single point with band energies (10 atoms, 160 k-points, bands at 142 k-points): 13 s on 16 vCPUs (AMD EPYC).", "r²SCAN+rVV10 single point with density of states (10 atoms, 100 k-points, 800-point k-mesh for the density of states): 11 s on 16 vCPUs (AMD EPYC).", "r²SCAN+rVV10+SOC single point with density of states (10 atoms, 100 k-points, 800-point k-mesh for the density of states): 40 s on 16 vCPUs (AMD EPYC).", "Together these used 48 vCPU-minutes."]}}